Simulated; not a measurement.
{"formula": "EuGa2Se4", "space_group": "Fddd", "property": "relaxed structure and ground state", "method": {"name": "revPBE+D3", "program": "dft", "in_general": "The crystal is relaxed with density functional theory in a plane-wave PAW code, using revPBE+D3, with spin. That is revPBE, a GGA functional, with the D3(BJ) correction for dispersion forces. DFT starts from a learned potential's guess (PET-MAD or PET-OMat) where that lies near the starting structure, and from the starting structure too where the guess goes far. A few collinear magnetic orders are tried wherever a moment survives, and the relaxation keeps the starting symmetry unless such an order lowers it. All this is at 0 K, for perfectly ordered crystals, without zero-point energy, spin–orbit coupling or a Hubbard U."}, "notes": ["Eu's 4f electrons are in the valence. Functionals often place such levels poorly, and we haven't tested revPBE+D3 on them."], "caution": "Some of these results are doubtful; see the notes after them.", "values": {"volume_Å3_per_atom": 25.19, "density_g_per_cm3": 5.72, "formation_energy_eV_per_atom": -1.035, "band_gap_eV": 0.13, "least_direct_gap_eV": 0.13, "magnetic_order": "ferrimagnetic", "net_spin_moment_μB_per_formula_unit": 0.0, "largest_atomic_spin_moment_μB": 6.83}, "structure": {"origin_choice": 2, "cell": {"a": 12.711, "b": 21.006, "c": 21.135}, "sites": [["Eu", "8a", 0.125, 0.125, 0.125], ["Eu", "8b", 0.125, 0.125, 0.625], ["Eu", "16g", 0.125, 0.125, 0.3731], ["Ga", "32h", 0.0835, 0.3047, 0.2497], ["Ga", "32h", 0.1235, 0.2601, 0.7504], ["Se", "32h", 0.0011, 0.2501, 0.3389], ["Se", "32h", 0.0011, 0.2503, 0.6617], ["Se", "32h", -0.0049, 0.3414, 0.4989], ["Se", "32h", 0.0149, 0.0857, 0.7512]], "relaxed_in": "revPBE+D3", "starting_structure": "a measured one from the Crystallography Open Database", "before_relaxation": {"space_group": "Fddd", "origin_choice": 2, "cell": {"a": 12.736, "b": 21.336, "c": 21.579}, "sites": [["Eu", "8a", 0.125, 0.125, 0.125], ["Eu", "8b", 0.125, 0.125, 0.625], ["Eu", "16g", 0.125, 0.125, 0.3731], ["Ga", "32h", 0.0842, 0.3044, 0.2498], ["Ga", "32h", 0.1233, 0.2614, 0.7506], ["Se", "32h", 0.0012, 0.2502, 0.3352], ["Se", "32h", 0.0014, 0.2502, 0.665], ["Se", "32h", 0.0008, 0.3432, 0.4986], ["Se", "32h", 0.0148, 0.0813, 0.751]]}}, "measured": ["Measured at an unlisted temperature: a = 12.736 Å, b = 21.336 Å and c = 21.579 Å (Revue de Chimie Minerale 18, 277, 1981; COD 1537039). The relaxed volume is 3.8% smaller. In the measured cell, the relaxed fractional coordinates put every atom within 0.10 Å of its measured place."], "notes_on_the_results": {"notes": ["Relaxed EuGa₂Se₄: space group Fddd, 56 atoms in the primitive cell, 25.19 Å³ per atom, 5.72 g/cm³", "Neighbours: Eu1, Eu2 and Eu3 have 8 Se at 3.11 to 3.18 Å. Ga1 and Ga2 have 4 Se at 2.39 to 2.46 Å [GaSe₄, with angles of 99 to 123°]. Se1 and Se2 have 2 Ga at 2.44 to 2.45 Å (80 to 81° apart) and 2 Eu at 3.15 to 3.18 Å. Se3 and Se4 have 2 Ga at 2.39 to 2.46 Å (108 to 109° apart) and 2 Eu at 3.11 to 3.12 Å. The shortest Ga–Ga distance is 3.13 Å and Eu–Ga 3.88 Å.", "Formation energy: −1.035 eV per atom, from bcc Eu (space group Im-3m, antiferromagnetic in revPBE+D3), α-Ga (space group Cmce) and trigonal Se (space group P3_121).", "Magnetism: undecided, since the lowest states are too close to rank with confidence. One has a net moment of 1.7 μB per formula unit, and the results here are for another, which is ferrimagnetic, with no net moment. Its opposed Eu moments are equal, as in an antiferromagnet, and it counts as ferrimagnetic only because no symmetry relates their sites. Spins are opposed in all of the Eu1–Eu3 pairs at 5.24 Å and in all of the Eu2–Eu3 pairs at 5.32 Å. The pairs that Se bridges at over 140° are Eu–Se–Eu at 6.14 Å (151 to 153°), all opposed. The moments within atomic spheres, whose radii are about 0.4 of each atom's shortest bond and so grow with it, are Eu1 6.82, Eu2 6.83, Eu3 −6.82 μB.", "This is the lowest state found from 46 collinear starts. On the structure relaxed from parallel spins, rougher runs with fewer k-points give the states these energies in meV per Eu, by the share of pairs that are opposed: all of Eu1–Eu3 at 5.24 Å, all of Eu2–Eu3 at 5.32 Å, half of Eu1–Eu3 at 6.14 Å, half of Eu2–Eu3 at 6.14 Å and all of Eu1–Eu2 at 6.36 Å, −1.0; this order (all of Eu1–Eu3 at 5.24 Å, all of Eu2–Eu3 at 5.32 Å, all of Eu1–Eu3 at 6.14 Å, all of Eu2–Eu3 at 6.14 Å and none of Eu1–Eu2 at 6.36 Å), −0.9; all of Eu1–Eu3 at 5.24 Å, all of Eu2–Eu3 at 5.32 Å, half of Eu1–Eu3 at 6.14 Å, half of Eu2–Eu3 at 6.14 Å and none of Eu1–Eu2 at 6.36 Å, −0.9; parallel, 0. With the full k-points, and relaxed only where that promised a gain, this state lies 0.8 meV per Eu below parallel spins. Relaxing this order promised next to no gain, so its structure is the one to which the parallel start relaxed. The order that is lowest in the list has no final run to set against this one, so the pattern of the opposed spins is in doubt. The list leaves out further states, from −0.9 up.", "Band gap (revPBE+D3): 0.13 eV, direct, at Γ. Both edges belong to the spin of the negative moments."], "on_the_method": {"caveats": ["Relaxing this order promised next to no gain, so its structure is the one to which the parallel start relaxed. The order that is lowest in the list has no final run to set against this one, so the pattern of the opposed spins is in doubt."]}}, "run_times": {"this_calculation": ["The learned potential PET-OMat, first guess at the structure, which DFT may not use (56 atoms): 11 s on 4 vCPUs (AMD EPYC).", "revPBE+D3 single point, 52 runs (spin-polarised): from 32 s (56 atoms, 3×3×3 k-mesh, light settings) to 4.4 min (56 atoms, 3×3×3 k-mesh) on 16 vCPUs, summing to 83 min.", "revPBE+D3 relaxation, 2 runs (56 atoms, spin-polarised): 67 s (3×3×3 k-mesh, 2 steps) and 1.7 min (16 k-points, 6 steps) on 16 vCPUs (AMD EPYC).", "revPBE+D3 single point with band energies, 3 runs (56 atoms, 3×3×3 k-mesh, spin-polarised): from 2.2 min (bands at 33 k-points) to 8.2 min (bands at 48 k-points) on 16 vCPUs, summing to 15 min.", "s-dftd3, D3 dispersion energies at several volumes (56 atoms): 1 s on 4 vCPUs (AMD EPYC).", "Together these used 27 vCPU-hours."]}}